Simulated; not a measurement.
{"reaction": "NbEt5 + NH3 → NbEt4(NH2) + C2H6", "what": "Exchange of Et in pentaethylniobium with NH3, in the gas", "ligands": {"Et": "ethyl", "NH2": "amido"}, "about": "Each species is calculated as one uncharged molecule in vacuum, in its lowest form found, whatever its form in a real solid, liquid or vapour. Molecules are chosen to fill series, and some have never been made.", "series": ["Exchange of X in NbX5 with NH3, in the gas"], "method": {"program": "The DFT code, in Gaussian basis sets, with all electrons and scalar relativity (X2C).", "structures": "Shapes, conformers and spins were searched with the learned potential OrbMol-v2. The lowest few of each spin were then relaxed in PBE0-D3(BJ), which also gave the harmonic vibrations. That used x2c-TZVPPall on C and H, and the energies' basis on other atoms.", "energies": "Single points on those structures, each with a search for lower electronic states, in x2c-TZVPPall (quadruple zeta from K on) with added diffuse functions, and with no counterpoise correction. Open shells are unrestricted, and so is a singlet where that lowers it. Each species has the spin that is lowest in ωB97M-V, which is the main method. ωB97M(2) is a double hybrid.", "CCSD(T)": "On restricted Hartree–Fock orbitals, in x2c-TZVPPall, plus MP2's change on going to x2c-QZVPPall with added diffuse functions. Hf to Hg instead have cc-pwCVTZ-PP and cc-pwCVQZ-PP, with core potentials. The valence is correlated, with any shells just under it, and the rest is frozen. It isn't extrapolated to a complete basis.", "thermal_terms": "An ideal gas at 1 bar, of rigid rotors with PBE0-D3(BJ)'s unscaled harmonic vibrations. The entropy of modes under about 100 cm⁻¹ is damped by Grimme's formula. Only one conformer counts, so entropies and free energies of floppy molecules are rough. All the methods share these terms, and the spin–orbit shift.", "charges_and_bond_orders": "Intrinsic charges and spin populations come from the DFT code's own form of intrinsic atomic orbitals, and bond orders are Wiberg–Mayer indices in similar orbitals.", "spin_orbit_coupling": "Its shift is that of self-consistent two-component PBE0, in a triple-zeta basis with spin–orbit core potentials on heavy atoms. A light degenerate radical has its first-order lowering instead, and a free F, Cl or Br atom has its hydride's shift plus that lowering (an atom's from the DFT code's built-in PBE atom)."}, "check_against_measurements": "This reaction counts as unchecked, as the check had too few cases like it. On 30 measured exchange enthalpies (nearly all the mean, per ligand, of replacing all of a centre's halides, methyls or hydrides with HF or water), ωB97M-V is off by a mean of 5 kJ/mol (11%), and passes the marks that were set beforehand.", "check_of_the_search": "Of 139 random reactions that were searched again, with 2.5 times the effort and other random starts, 0 of 263 species and 2 of 32 saddles came out over 4 kJ/mol lower. The largest fall in a barrier was 41 kJ/mol (13%). The reaction enthalpies moved by a mean of 0.1 kJ/mol (0.04%). That leaves out 1 whose repeat hadn't ended.", "products_less_reactants": {"enthalpy_at_298_K_kJ_per_mol": {"ωB97M-V": -97.2, "PBE0-D3(BJ)": -97.6, "r²SCAN-D4": -103.7, "ωB97M(2)": -102.1, "CCSD(T)": -101.2}, "agreement": "The 5 values agree on its sign. They span 6 kJ/mol, or 7% of ωB97M-V's.", "its_parts_kJ_per_mol": {"ωB97M-V electronic energy": -100.0, "spin–orbit shift": 0.0, "PBE0-D3(BJ) zero-point energy": 5.0, "heating to 298 K": -2.3}, "PBE0-D3(BJ)_entropy_at_298_K_J_per_mol_K": 9, "ωB97M-V_Gibbs_energy_at_1_bar_kJ_per_mol": {"298 K": -100, "500 K": -101, "700 K": -102}, "D3(BJ)_dispersion's_part_of_PBE0's_value_kJ_per_mol": 8.2}, "barrier": {"path": "One step, in the reactant's spin, in which one molecule of the co-reactant binds to the centre, and passes a hydrogen to the leaving ligand's donor atom. No other mechanism was searched, and one may be faster. Any complex of the two reactants isn't calculated here. Where a Lewis acid meets a base such as NH3 or H2O, the barrier from their complex can be higher by 100 kJ/mol or more.", "search": "It's the lowest found in 48 tries with the learned potential OrbMol-v2, refined in PBE0-D3(BJ). Only the potential's own saddle, which lies close by, was followed downhill to both sides.", "check_against_measurements": "This kind of step is unchecked, as the check had no such case. A check on 9 measured activation energies (of β-hydride elimination from alkyls of B, Al and Ga, and of the decay of SiH4, Si2H6 and GeH4) missed its marks, as only 5 gave a saddle in PBE0. With ωB97M-V added for such saddles, 9 of the same cases give one, and ωB97M-V is off by a mean of 10 kJ/mol (6.3%), and most on Si2H6, whose saddle lies under its products. Its changes between like molecules are 83% off, and too few are clear for a verdict.", "from_the_separate_reactants_to_the_saddle_without_tunnelling": {"enthalpy_at_298_K_kJ_per_mol": {"ωB97M-V": 53.1, "PBE0-D3(BJ)": 46.6, "r²SCAN-D4": 42.6, "ωB97M(2)": 52.2, "CCSD(T)": 51.9}, "agreement": "The 5 values agree on its sign. They span 11 kJ/mol, or 20% of ωB97M-V's.", "its_parts_kJ_per_mol": {"ωB97M-V electronic energy": 58.3, "spin–orbit shift": 0.0, "PBE0-D3(BJ) zero-point energy": -0.8, "heating to 298 K": -4.4}, "PBE0-D3(BJ)_entropy_at_298_K_J_per_mol_K": -157, "ωB97M-V_Gibbs_energy_at_1_bar_kJ_per_mol": {"298 K": 100, "500 K": 132, "700 K": 163}, "D3(BJ)_dispersion's_part_of_PBE0's_value_kJ_per_mol": -14.0}, "saddle_in_PBE0-D3(BJ)": {"imaginary_wavenumber_cm⁻¹": 1349, "breaking": [{"bond": "N–H", "length_Å": 1.321, "order": 0.41}, {"bond": "Nb–C", "length_Å": 2.469, "order": 0.4}], "forming": [{"bond": "C–H", "length_Å": 1.383, "order": 0.4}, {"bond": "Nb–N", "length_Å": 2.198, "order": 0.57}], "moving_hydrogen's_intrinsic_charge_e": 0.25, "centre's_intrinsic_charge_e": 1.39, "atoms_Å": "Nb 0.000 0.000 0.000; C -0.101 0.690 3.640; C 0.609 0.689 2.292; H -1.159 0.942 3.547; H 0.344 1.419 4.322; H -0.039 -0.288 4.124; H 0.490 1.671 1.819; H 1.679 0.526 2.429; C -0.759 -2.839 -1.533; C 0.292 -1.806 -1.184; H -1.290 -3.192 -0.644; H -0.338 -3.720 -2.029; H -1.512 -2.424 -2.208; H 0.712 -1.364 -2.100; H 1.150 -2.276 -0.678; C 2.792 0.605 -1.485; C 2.124 0.563 -0.116; H 2.642 -0.320 -2.049; H 3.873 0.754 -1.404; H 2.403 1.423 -2.097; H 2.583 -0.240 0.485; H 2.334 1.487 0.430; C -0.072 2.877 -1.272; C -0.440 1.435 -1.593; H -0.693 3.281 -0.468; H 0.968 2.973 -0.955; H -0.208 3.537 -2.135; H 0.228 1.047 -2.377; H -1.452 1.377 -1.997; C -2.658 -0.069 -0.228; C -1.902 0.835 0.709; H -1.970 -0.701 -0.848; H -3.282 -0.800 0.287; H -3.255 0.470 -0.964; H -2.025 1.895 0.501; H -2.127 0.648 1.755; N -0.657 -1.519 1.447; H 0.081 -0.538 1.933; H -1.507 -1.513 1.988; H -0.366 -2.467 1.266"}}, "rates": {"method": "Transition-state theory for this one path, with no tunnelling or recrossing, for a free precursor molecule in 100 Pa of the co-reactant. It's capped where the step or its reverse would outrun the collisions of hard spheres 5 Å across. Where the two bind by over about 90 kJ/mol, most of the precursor can be held as their complex, and reacts more slowly than this. It's the forward rate alone, in the high-pressure limit, so a small molecule at a reactor's pressure can be far slower, and a surface far faster. The rates aren't checked against measurements, and an error of 10 kJ/mol changes one 8-fold at 300 °C. The methods share their entropies, whose error can be tenfold too, and isn't in the spread.", "200 °C": {"log10_of_the_rate_per_s": {"ωB97M-V": -4.1, "PBE0-D3(BJ)": -3.4, "r²SCAN-D4": -2.9, "ωB97M(2)": -4.0, "CCSD(T)": -4.0}, "spread_across_methods_in_powers_of_ten": 1.2, "in_ωB97M-V": {"set_by": "the saddle", "ΔH_kJ_per_mol": 54, "log10_of_the_prefactor_of_exp(−ΔH/RT)_per_s": 1.9}}, "300 °C": {"log10_of_the_rate_per_s": {"ωB97M-V": -3.0, "PBE0-D3(BJ)": -2.4, "r²SCAN-D4": -2.0, "ωB97M(2)": -2.9, "CCSD(T)": -2.9}, "spread_across_methods_in_powers_of_ten": 1.0, "in_ωB97M-V": {"set_by": "the saddle", "ΔH_kJ_per_mol": 55, "log10_of_the_prefactor_of_exp(−ΔH/RT)_per_s": 2.0}}, "400 °C": {"log10_of_the_rate_per_s": {"ωB97M-V": -2.2, "PBE0-D3(BJ)": -1.7, "r²SCAN-D4": -1.3, "ωB97M(2)": -2.1, "CCSD(T)": -2.1}, "spread_across_methods_in_powers_of_ten": 0.8, "in_ωB97M-V": {"set_by": "the saddle", "ΔH_kJ_per_mol": 55, "log10_of_the_prefactor_of_exp(−ΔH/RT)_per_s": 2.1}}}, "species": [{"species": "NbEt5", "name": "pentaethylniobium", "formula": "C10H25Nb", "spin": "singlet", "starts_relaxed": {"by the learned potential": 40, "by DFT, until clearly higher": 2}, "in_PBE0-D3(BJ)": {"bonds_to_the_centre": [{"ligand": "Et", "count": 3, "distances_Å": {"Nb–C": 2.171}, "bond_order": 0.85, "relaxed_force_constant_N_per_m": 163, "ligand's_intrinsic_charge_e": -0.27}, {"ligand": "Et", "count": 2, "distances_Å": {"Nb–C": 2.191}, "bond_order": 0.82, "relaxed_force_constant_N_per_m": 165, "ligand's_intrinsic_charge_e": -0.3}], "angles_degrees": {"C–Nb–C": [80, 82, 83, 99, 110, 113, 125, 135, 136]}, "centre's_charge_e": {"intrinsic": 1.3, "Bader": 2.04}, "dipole_moment_D": 1.94, "highest_filled_level_eV": -6.6, "orbital_gap_eV": 5.14, "zero_point_energy_kJ_per_mol": 844.7, "entropy_at_298_K_J_per_mol_K": 557, "strongest_harmonic_infrared_bands_[cm⁻¹,km/mol]": [[417, 43], [556, 63], [3024, 164], [3080, 138], [3113, 68]], "atoms_Å": "Nb 0.000 0.000 0.000; C 2.959 -0.109 1.257; C 1.489 0.072 1.578; H 3.318 0.674 0.583; H 3.590 -0.073 2.151; H 3.148 -1.064 0.763; H 1.331 1.002 2.137; H 1.134 -0.734 2.239; C 0.901 -2.953 0.950; C 0.757 -2.039 -0.259; H 1.032 -3.999 0.654; H 1.762 -2.685 1.564; H 0.020 -2.919 1.599; H 1.661 -2.052 -0.876; H -0.040 -2.438 -0.906; C -0.185 2.566 0.724; C 0.785 2.023 -0.298; H -0.898 3.280 0.310; H -0.839 1.762 1.161; H 0.296 3.005 1.598; H 1.830 2.148 -0.027; H 0.621 2.432 -1.292; C -3.125 0.456 1.087; C -1.954 -0.472 0.828; H -3.424 0.992 0.182; H -2.879 1.211 1.838; H -4.011 -0.076 1.449; H -1.663 -0.993 1.755; H -2.255 -1.276 0.135; C -1.207 0.811 -2.190; C 0.048 -0.032 -2.169; H -1.079 1.781 -2.668; H -1.575 1.074 -1.158; H -2.064 0.298 -2.628; H -0.101 -1.023 -2.592; H 0.910 0.443 -2.630"}}, {"species": "NH3", "name": "ammonia", "formula": "H3N", "smiles": "N", "spin": "singlet"}, {"species": "NbEt4(NH2)", "name": "amidotetraethylniobium", "formula": "C8H22NNb", "spin": "singlet", "starts_relaxed": {"by the learned potential": 40, "by DFT, until clearly higher": 3}, "in_PBE0-D3(BJ)": {"bonds_to_the_centre": [{"ligand": "Et", "count": 4, "distances_Å": {"Nb–C": 2.19}, "bond_order": 0.85, "relaxed_force_constant_N_per_m": 180, "ligand's_intrinsic_charge_e": -0.2}, {"ligand": "NH2", "count": 1, "distances_Å": {"Nb–N": 1.978}, "bond_order": 1.11, "relaxed_force_constant_N_per_m": 292, "ligand's_intrinsic_charge_e": -0.25}], "angles_degrees": {"C–Nb–C": [77, 83, 113, 117, 119, 130], "C–Nb–N": [81, 89, 97, 143]}, "centre's_charge_e": {"intrinsic": 1.3, "Bader": 2.12}, "dipole_moment_D": 0.81, "highest_filled_level_eV": -6.58, "orbital_gap_eV": 5.38, "zero_point_energy_kJ_per_mol": 744.2, "entropy_at_298_K_J_per_mol_K": 530, "strongest_harmonic_infrared_bands_[cm⁻¹,km/mol]": [[529, 156], [1544, 65], [3020, 112], [3077, 111], [3096, 74]], "atoms_Å": "Nb 0.000 0.000 0.000; C -1.313 1.908 1.327; C -1.412 0.424 1.619; H -0.975 2.498 2.180; H -0.566 2.150 0.527; H -2.240 2.332 0.942; H -2.409 0.037 1.420; H -1.107 0.164 2.629; C 1.155 -2.878 0.639; C 1.383 -1.669 -0.251; H 0.151 -3.284 0.502; H 1.254 -2.621 1.698; H 1.869 -3.685 0.440; H 2.418 -1.322 -0.173; H 1.235 -1.942 -1.307; C 0.532 0.610 -2.944; C -0.060 1.342 -1.742; H 0.023 -0.340 -3.137; H 1.592 0.378 -2.804; H 0.454 1.196 -3.865; H 0.441 2.304 -1.600; H -1.117 1.568 -1.921; C 2.265 1.146 0.700; C 1.328 0.490 1.680; H 1.909 1.052 -0.365; H 3.259 0.701 0.661; H 2.351 2.223 0.843; H 0.952 1.172 2.437; H 1.731 -0.400 2.158; N -1.482 -1.185 -0.561; H -2.208 -1.620 -0.013; H -1.446 -1.618 -1.477"}}, {"species": "C2H6", "name": "ethane", "formula": "C2H6", "smiles": "CC", "spin": "singlet"}], "run_times": ["search over shapes, conformers and spins, with the learned potential OrbMol-v2, 4 runs (4 to 36 atoms): 11 to 503 s each on 4 vCPUs (AMD EPYC, Intel Xeon).", "PBE0-D3(BJ) relaxations and vibrations, in the DFT code, 2 runs (32 to 36 atoms): 495 to 577 s each on 16 vCPUs (AMD EPYC, Intel Xeon).", "single points in four functionals, with PBE0's charges and bond orders, in the DFT code, 3 runs (32 to 40 atoms): 239 to 480 s each on 16 vCPUs (AMD EPYC, Intel Xeon).", "PBE0-D3(BJ) relaxations and vibrations, in the DFT code, 2 runs (4 to 8 atoms): 7 to 12 s each on 4 vCPUs (AMD EPYC).", "single points in four functionals, with PBE0's charges and bond orders, in the DFT code, 2 runs (4 to 8 atoms): 15 to 19 s each on 4 vCPUs (AMD EPYC).", "PBE0 single points without and with spin–orbit coupling, in the DFT code, 2 runs (36 to 40 atoms): 41 to 42 s each on 16 vCPUs (AMD EPYC).", "CCSD(T) in a triple-zeta basis, and MP2 in a quadruple-zeta one, in the DFT code, 3 runs (32 to 40 atoms): 53 to 99 s each on one H200.", "PBE0 single points without and with spin–orbit coupling, in the DFT code, 2 runs (4 to 8 atoms): 3 to 5 s each on 4 vCPUs (AMD EPYC).", "CCSD(T) in a triple-zeta basis, and MP2 in a quadruple-zeta one, in the DFT code, 2 runs (4 to 8 atoms): 3 to 8 s each on 4 vCPUs (AMD EPYC).", "PBE0 single points without and with spin–orbit coupling, in the DFT code (32 atoms): 37 s on 8 vCPUs (AMD EPYC).", "search for the saddle point, with the learned potential OrbMol-v2 (40 atoms): 2,921 s on 4 vCPUs (AMD EPYC).", "PBE0-D3(BJ) saddle search and vibrations, in the DFT code (40 atoms): 435 s on 16 vCPUs (AMD EPYC)."]}